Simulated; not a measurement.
{"formula": "Zn2(AsO4)(OH)", "space_group": "P-1", "property": "elastic stiffness", "method": {"name": "r²SCAN, from the stresses under strains of about 1% with the atoms relaxed, at 0 K", "program": "dft", "known_error": "In our tests of r²SCAN on semiconductors and insulators without moments, the bulk modulus was typically 6% from the measured one (167 crystals), and the shear modulus 4%, mostly too high (57)."}, "notes": ["The constants are the independent ones, in Voigt's notation, with x along a and y in the plane of a and b.", "The first three moduli are a polycrystal's, as Hill's means of Reuss's and Voigt's bounds, and they give the sound speeds and the Debye temperature. The hydrostatic bulk modulus is a single crystal's, in the limit of zero pressure. The minimum conductivity is Cahill's estimate of what vibrations alone would carry in the same solid fully disordered, at high temperature, and isn't the crystal's.", "An elastically stable crystal can still have unstable vibrations.", "The remaining notes are on the crystal's structure and ground state.", "The gap in r²SCAN is typically 20 to 30% too narrow, by our tests."], "structure": {"cell": {"a": 5.623, "b": 5.815, "c": 6.728, "alpha": 76.57, "beta": 75.97, "gamma": 87.93}, "sites": [["Zn", "2i", 0.0217, 0.2339, 0.3127], ["Zn", "2i", 0.3929, 0.7499, 0.9996], ["H", "2i", 0.4261, 0.4046, 0.3121], ["As", "2i", 0.1687, 0.2539, 0.7748], ["O", "2i", 0.045, 0.7523, 0.996], ["O", "2i", 0.0553, 0.1115, 0.6242], ["O", "2i", 0.2384, 0.5349, 0.6414], ["O", "2i", 0.3526, 0.3906, 0.1983], ["O", "2i", 0.4231, 0.1171, 0.8332]], "relaxed_in": "r²SCAN", "starting_structure": "a measured one from the Crystallography Open Database"}, "values": {"bulk_modulus_GPa": 67.6, "shear_modulus_GPa": 31.8, "young_modulus_GPa": 82.5, "poisson_ratio": 0.3, "elastically_stable": true, "elastic_constants_GPa": {"C11": 116, "C12": 53.2, "C13": 53.9, "C22": 139, "C23": 50.1, "C33": 105, "C44": 32.8, "C55": 32.6, "C66": 39.1, "C14": 0.2, "C15": 17.6, "C16": 5.5, "C24": -2.2, "C25": 18.1, "C26": 4.1, "C34": -5.4, "C35": 19.3, "C36": 5.1, "C45": 6.4, "C46": 13.4, "C56": -0.6}, "density_g_per_cm3": 4.59, "hydrostatic_bulk_modulus_GPa": 60.3, "bulk_modulus_bounds_GPa": [60.3, 74.9], "shear_modulus_bounds_GPa": [29.2, 34.4], "universal_anisotropy_index": 1.1, "bulk_over_shear_modulus": 2.13, "young_moduli_along_x_y_z_GPa": [80.8, 104, 69.0], "linear_compressibilities_along_x_y_z_per_TPa": [5.05, 4.2, 7.32], "longitudinal_sound_speed_km_per_s": 4.9, "transverse_sound_speed_km_per_s": 2.63, "mean_sound_speed_km_per_s": 2.94, "debye_temperature_K": 387, "minimum_lattice_thermal_conductivity_W_per_m_K": 1.1}, "measured": ["Measured: density 4.55 g/cm³ (paradamite, measured specific gravity).", "Measured: density 4.67 g/cm³ (paradamite, X-ray density from cell).", "Measured: density 4.55 g/cm³ (paradamite)."], "ground_state": {"method": "r²SCAN", "program": "dft", "energy_above_hull_meV_per_atom": 0, "magnetic_order": "none"}, "run_times": {"this_property": ["r²SCAN relaxation in a fixed cell for the elastic constants, 13 runs (18 atoms, 96 k-points): from 12 s (2 steps) to 27 s (5 steps) on 16 vCPUs (AMD EPYC), summing to 4.0 min."]}}